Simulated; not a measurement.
{"formula": "FeSc2VO6", "space_group": "P1", "property": "lattice thermal conductivity", "of": {"temperature_K": 300}, "method": {"name": "the phonons' Boltzmann equation with three-phonon, four-phonon and isotope scattering but none by spins, and wave-like tunnelling between branches, on forces from r²SCAN+U", "program": "The DFT code, phono3py 4.13 and FourPhonon 1.3, with our own scripts for the force constants", "known_error": "Our test against measurement left out runs that failed such a check."}, "notes": ["The crystal is taken as perfectly ordered, and any mixing of its elements on one kind of site, as in a solid solution, would usually lower the conductivity, and greatly if their masses differ widely.", "The forces are those of the antiferromagnetic state that was calculated, at 0 K. Heat that the spins carry is left out, and so is their scattering of phonons. That scattering would lower the lattice's part, above all where the spins are disordered. In our test at 300 K, MnF₂, MnO and MnTe, and NiO and Fe₂O₃ with a U, came out at 0.7 to 1.4 times their measured conductivities, but Cr₂O₃ at 3.4 times.", "An element's sites are numbered in the order in which the structure lists them.", "Wavevectors q are in the reciprocal axes of the conventional cell.", "The remaining notes are on the crystal's structure and ground state.", "In our tests on oxides, the gap in r²SCAN with a U missed measured ones by 0.5 eV on average, and was about as often too wide as too narrow.", "r²SCAN+U can choose the wrong magnetic order, or give one to a crystal that really has none."], "caution": "Some of these results are doubtful; see the notes after them.", "values": {"conductivity_W_per_m_K": null}, "structure": {"cell": {"a": 5.151, "b": 5.219, "c": 5.519, "alpha": 117.47, "beta": 90.75, "gamma": 118.95}, "sites": [["Fe", "1a", 0, 0, 0], ["Sc", "1a", 0.2142, 0.4402, 0.6384], ["Sc", "1a", 0.7118, 0.4327, 0.1421], ["V", "1a", 0.5079, 0.0196, 0.5244], ["O", "1a", 0.1335, 0.5621, 0.3364], ["O", "1a", 0.3147, 0.2073, 0.8055], ["O", "1a", 0.3926, 0.1908, 0.3199], ["O", "1a", 0.6101, 0.9263, 0.8227], ["O", "1a", 0.7644, 0.9229, 0.3389], ["O", "1a", 0.8876, 0.4989, 0.8116]], "relaxed_in": "r²SCAN+U (U = 2.5 eV on Fe and 1 eV on V)", "starting_structure": "a calculated one from the Alexandria database"}, "ground_state": {"method": "r²SCAN+U", "program": "dft", "energy_above_hull_meV_per_atom": 49, "magnetic_order": "antiferromagnetic"}, "notes_on_the_results": {"notes": ["Those differ slightly, which adds to the error of any difference between the runs, and can by itself fail a check.", "The conductivity isn't settled, since the fitted force constants miss the cubic forces by 30.4%, where the limit is 25%. That is a failure of the fit, which in a magnet or a metal can come of the electrons changing their state as the atoms move.", "The solution itself came to 7.22 W/(m K), as a mean over directions. That and the figures below may be far off, and count as no values. The force constants were fitted to the forces in 138 randomly displaced supercells, with Born charges found by perturbation theory with PBEsol+U, on the crystal as relaxed in that, with a U of 3.5 eV on Fe and 2.4 eV on V.", "By direction, the solution came to 7.67 W/(m K) along a, 7.21 along b and 7.14 along c, and its principal values are 6.32, 7.30 and 8.04. The lowest lies 47° from the normal to b and c.", "The heat capacity is 2.91 MJ/(m³ K). In displacements as large as classical thermal motion's, the cubic forces are 16% of the harmonic ones. The strongest bonds set that figure, which says little of a loosely held atom. Over all the modes, most of which carry little heat, the phonons' widths are on average 2.2% of their frequencies. Four-phonon collisions make 4% of the scattering of those that carry the heat.", "Half of the heat is carried by phonons below 77 cm⁻¹, and nine tenths below 188, in a spectrum that reaches 731. Half is carried by free paths of over 37 nm, in modes that hold 0.68% of the heat capacity. Half is carried by phonons that are faster than 3.7 km/s, and half by those that live longer than 7.7 ps. These medians follow whichever modes still carry the heat, so more scattering can raise them.", "By frequency, in steps of 50 cm⁻¹ from zero, the shares of the heat are 20, 45, 20, 6, 4 and 2%, with 4% above 300. By branch, counted from the lowest at each wavevector, the first 6 carry 26, 33, 26, 3, 2 and 2%, and the other 24 together 9%.", "These are the 8 modes with the largest shares of the heat on this mesh of 891 wavevectors, each with its number of equivalent wavevectors, its frequency, speed and lifetime, and their joint share: branch 3 at q = (0, 0, 1/9), ×2, 58 cm⁻¹, 7.1 km/s, 27 ps, 3.1%; branch 3 at q = (1/11, −1/9, 0), ×2, 68 cm⁻¹, 8.1 km/s, 19 ps, 2.8%; branch 3 at q = (1/11, 0, 0), ×2, 58 cm⁻¹, 8.1 km/s, 20 ps, 2.8%; branch 2 at q = (1/11, −1/9, 1/9), ×2, 39 cm⁻¹, 4.2 km/s, 52 ps, 2.0%; branch 2 at q = (1/11, 0, −1/9), ×2, 39 cm⁻¹, 4.0 km/s, 51 ps, 1.8%; branch 1 at q = (1/11, 0, −1/9), ×2, 34 cm⁻¹, 4.2 km/s, 44 ps, 1.7%; branch 3 at q = (1/11, −1/9, 1/9), ×2, 73 cm⁻¹, 7.9 km/s, 12 ps, 1.6%; branch 2 at q = (0, 1/9, 0), ×2, 41 cm⁻¹, 4.2 km/s, 42 ps, 1.6%. The modes nearest Γ also stand for the longer waves that the mesh misses, so their shares, and those of the lowest frequencies, depend on the mesh.", "It would be 4% higher without four-phonon scattering, the same with one isotope of each element, and the same by relaxation times. Tunnelling between modes gives 6% of it, or 0.47 W/(m K), which is left out of the shares of the heat above. Our own correction for the longest sound waves, which phono3py's mesh samples poorly, gives 15% of the conductivity. In grains of 100 nm, whose walls scatter every phonon, it is 4.91 W/(m K), or 68% as much. That includes 0.47 W/(m K) of tunnelling, which was calculated again with the walls' scattering added to the modes' widths. Of the heat in those grains, tunnelling aside, half is carried below 99 cm⁻¹ and nine tenths below 225, and the lowest three branches carry 77%. With tunnelling, the conductivity within such a grain is 5.14 W/(m K) along a, 5.02 along b and 4.85 along c. Tunnelling isn't calculated again for the mean values without four-phonon scattering and with one isotope of each element, but is held at 0.47 W/(m K).", "By the fitted force constants, the lowest optical mode at Γ is 160 cm⁻¹, with 58% of its kinetic energy on Fe, 20% on Sc (14% on Sc2) and 13% on O; and the lowest mode of the waves that double the cell, at q = (1/2, 0, 0), is 104 cm⁻¹, with 34% of its kinetic energy on Sc (21% on Sc2 and 13% on Sc1), 26% on O, 22% on Fe and 18% on V. A mode can be low because its atoms are heavy, so these shares needn't show which atom is held most loosely.", "A separate calculation of its harmonic spectrum, by frozen waves, found no imaginary mode at its own wavevectors."]}, "run_times": {"this_property": ["Drawing of randomly displaced supercells: 3 s on 4 vCPUs (AMD EPYC).", "r²SCAN+U single point, 143 runs (spin-polarised): from 32 s (60 atoms, 12 k-points) to 9.6 min (100 atoms, 2×2×2 k-mesh) on 16 vCPUs, summing to 5.5 h.", "r²SCAN+U single point, with its SCF unconverged, 2 runs (spin-polarised): 15 min (80 atoms, 12 k-points) and 19 min (100 atoms, 6 k-points) on 16 vCPUs (Intel Xeon).", "r²SCAN+U single point, 2 runs (spin-polarised): 13 min (80 atoms, 12 k-points) and 16 min (100 atoms, 6 k-points) on 32 vCPUs.", "r²SCAN+U single point (60 atoms, 12 k-points, spin-polarised): 21 min on 16 vCPUs (Intel Xeon).", "PBEsol+U single point, 4 runs (20 atoms, spin-polarised): from 17 s (24 k-points, light settings) to 40 s (48 k-points) on 4 vCPUs (Intel Xeon), summing to 1.9 min.", "PBEsol+U single point (20 atoms, 192 k-points, spin-polarised): 24 s on 16 vCPUs (Intel Xeon).", "PBEsol+U search for the lowest filling of the orbitals, 2 runs (20 atoms, 12 k-points, spin-polarised, light settings): 21 to 88 s each on 4 vCPUs (Intel Xeon).", "PBEsol+U relaxation (20 atoms, 48 k-points, spin-polarised, 9 steps): 35 s on 16 vCPUs (Intel Xeon).", "PBEsol+U single point with band energies, 2 runs (20 atoms, 192 k-points, spin-polarised): 33 s (bands at 31 k-points) and 69 s (bands at 134 k-points) on 16 vCPUs (Intel Xeon).", "PBEsol+U DFPT permittivity and Born charges with their ground state (20 atoms, 108 k-points, 144-point k-mesh for the field's response in a reduced basis, spin-polarised): 7.5 min on 16 vCPUs (Intel Xeon).", "phono3py and FourPhonon, phonon Boltzmann transport with three-phonon scattering and randomly sampled four-phonon processes, after a fit of force constants to given forces (10 atoms, 891 three-phonon q-points): 14 min on 16 vCPUs (Intel Xeon).", "Together these used 125 vCPU-hours."]}}